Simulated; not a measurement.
{"subject": "InGaZnO₄ with Sc on 25% of the Ga sites (3.1×10²¹ cm⁻³)", "series": ["Dopants on 25% of the Ga sites of InGaZnO₄ (3.1×10²¹ cm⁻³)", "Sc on Ga in InGaZnO₄"], "host": {"name": "InGaZnO₄", "space_group": "R3m", "conventional_vectors_ang": {"a": [-1.655, 2.867, 0.0], "b": [3.311, 0.0, 0.0], "c": [0.0, 0.0, -25.765]}, "about": "Its lattice was relaxed beforehand in our DFT code, with r²SCAN. It's a crystal with its Ga and Zn in separate layers. Real IGZO has those mixed, and in transistors is mostly amorphous.", "conduction_edge_at": "Γ", "valence_edge_at": "0.33 of the way from Γ to Z"}, "cell": {"about": "One neutral dopant in a periodic cell with the undoped lattice, so the dopants form an ordered array, all of them substitutional, with no pairs, clusters or compensating defects. It doesn't show whether so much can be dissolved, or how much of it would be active in a real sample. In particular, one neutral dopant can't form a negative DX centre by taking another's electron.", "formula": "Zn4In4Ga3O16Sc", "nearest_dopants_apart_ang": 6.6, "vectors_ang": [[-3.311, 5.734, 0.0], [6.621, 0.0, 0.0], [0.0, -3.823, -8.588]]}, "structure": {"method": "r²SCAN in VASP 6.6.1 (our patched build), on a k-mesh of 4×4×4, shifted off Γ, with our own optimiser. PBEsol first relaxed 6 starts with no symmetry in a cell of 63 atoms: the dopant on its site, with its neighbours moved out or in, with a bond broken in either of two ways, and shaken. r²SCAN then relaxed the lowest few there, each with the symmetry that it nearly had, and the best once more with no symmetry and a bond stretched. The lowest, and up to three others that might be lower at this concentration, were then relaxed in this cell. A form with less symmetry is taken only if it's lower by about 0.03 eV. In r²SCAN, a dopant whose valence differs from the replaced atom's began with a moment, and unless one is given lost it, or was lower without it. A hybrid's own relaxation, which wasn't run, might trap a carrier that this leaves free.", "site": "Ga site, beside 5 O", "point_group": "3m", "keeps_the_site's_symmetry": true, "dopant's_move_ang": 0.03, "bonds_ang": ["O 1.985", "O 1.985", "O 1.985", "O 2.054", "O 2.072"], "the_replaced_atom's_bonds_ang": ["O 1.911", "O 1.911", "O 1.911", "O 1.954", "O 1.971"], "atoms_near_the_dopant_ang": ["Sc 0.000 0.000 0.000", "O -1.719 0.993 0.008", "O 1.719 0.993 0.008", "O 0.000 -1.985 0.008", "O 0.000 0.000 2.054", "O 0.000 0.000 -2.072", "Zn -1.671 0.965 -2.532", "Zn 1.671 0.965 -2.532", "Zn 0.000 -1.930 -2.532"]}, "lattice_strain": {"method": "r²SCAN in VASP 6.6.1 (our patched build): the doped cell's stress, less the undoped cell's and corrected for the plane waves' cutoff and the forces left on its atoms, over the host's stiffness. This is the strain that would free the cell, to first order, averaged over the dopant's orientations. It includes the free carriers' own effect. The bands below are at the undoped lattice, and the gap's further change is the undoped host's under this strain, in r²SCAN.", "known_error": "Against measured lattices, for 17 dopants in Si, Ge, diamond, GaAs, GaSb and two oxides, the median error in the strain over the dopants' density was 0.25 Å³, or 9%, with every sign right, which passed our check. In those oxides, Nb's in SrTiO₃ was 1% too large, and Sn's in In₂O₃ 37% too small. It has no layered host.", "mean_linear_strain_percent": 0.65, "by_axis_percent": {"across c": 0.641, "along c": 0.669}, "linear_strain_over_the_dopants'_density_ang3": 2.12, "gap's_further_change_eV": -0.076}, "bands": {"method": "Each method is a self-consistent run in VASP 6.6.1 (our patched build) on the structure above, with a Gaussian smearing of 0.08 eV and no spin–orbit coupling. Our own script unfolds its orbitals by projecting them on the host's Bloch states. A doped cell's band edge is where most of the weight of the host's edge state has gone, so the dopant's own states may lie in the gap beyond it. Where the dopant splits degenerate states, an edge or valley is the mean of those that fold onto one k-point of the cell. Changes are from the same cell with no dopant, and an edge's own shift is against the mean potential at the cores of the host's atoms beyond the dopant's neighbours. A share on an atom is that of the weight within all the atoms' spheres. Carriers count as free where over half of their orbital (or 35%, if that gives a whole number of them) lies on the host's few states nearest the edge, or nearly all on its nearest dozen, and the edge itself holds some. Two filled orbitals that share one such state evenly count as one. The plane waves reach 430 eV, with the PAW files Ga_d_GW, In_d_GW, O_GW, Sc_sv and Zn_GW. The array folds host states near the conduction edge onto each other, and the dopant's self-consistent potential mixes them. The scattering potential is the root-mean-square matrix element between those that first become nearly level, about 2.69 eV from the edge and 1.12 Å⁻¹ apart, times the cell's volume. Where a second band is nearly level at the same wavevector, the mean includes the element with it too, which may be zero by symmetry. In the Born approximation the rate of scattering between them goes as its square. It isn't a mobility, and says nothing of scattering between other states. It's left out where the dopant mixes them strongly with further levels. Levels are from the doped cell's valence edge, and their ranges are over the k-points that were run. The dopant's own are the states with over a quarter of their weight on it, within the energies that were looked at.", "known_error": "For 11 isovalent dopants in tetrahedral hosts and In₂O₃, HSE06's change of gap, with the lattice free, always had the measured sign, and a median error of 0.02 eV, or 18% (15 to 34% in the meta-GGAs). It missed our check on the differences between one host's dopants. In our tests on F in ZnO and Al in Si, a cutoff of 620 eV with finer grids moved the meta-GGAs' change of gap, Fermi level and mass by at most 1%. For Al in 54 atoms of Si, a finer k-mesh moved HSE06's by 3%, 1% and under 1%. The array's shape matters. For 147 dopants in two shapes of cell, scaled to one concentration, r²SCAN's change of gap differed by a median of 0.012 eV (28% of it), and for one in ten by over 0.04 eV, or more than its own size. ", "HSE06, a screened hybrid": {"k_mesh": "3×3×3, through Γ", "spin": "It was run without spin.", "outcome": "It gives no free carriers.", "undoped_gap_eV": 2.996, "gap_change_eV": 0.244, "conduction_edge": {"shift_eV": 0.237, "weight_kept_percent": 93, "on_the_dopant_percent": 1.6}, "valence_edge": {"shift_eV": -0.007, "weight_kept_percent": 98, "on_the_dopant_percent": 0.6}, "gap_between_the_cell's_filled_and_empty_bands_at_the_k_points_run_eV": 3.238, "conduction_band_at_the_level_that_one_electron_for_each_dopant_would_reach": {"slope_over_the_undoped_band's": 1.02, "at_each_pair_of_k_points": [1.02, 1.02], "with_only_the_seven_nearest_put_down_to_the_array": 1.02, "with_the_array's_own_slowing": 0.97, "weight_kept_percent": 93, "on_the_dopant_percent": 1.3, "mostly_in_its_shell": "s", "on_the_replaced_atom_when_undoped_percent": 4.3}, "scattering_potential_for_electrons_eV_ang3": 56.0}, "r²SCAN, a meta-GGA": {"k_mesh": "6×6×6, shifted off Γ", "spin": "It was run without spin.", "outcome": "It gives no free carriers.", "undoped_gap_eV": 1.748, "gap_change_eV": 0.251, "conduction_edge": {"shift_eV": 0.247, "weight_kept_percent": 93, "on_the_dopant_percent": 1.6}, "valence_edge": {"shift_eV": -0.004, "weight_kept_percent": 98, "on_the_dopant_percent": 0.6}, "gap_between_the_cell's_filled_and_empty_bands_at_the_k_points_run_eV": 1.999, "conduction_band_at_the_level_that_one_electron_for_each_dopant_would_reach": {"slope_over_the_undoped_band's": 1.02, "at_each_pair_of_k_points": [1.03, 1.02], "with_only_the_seven_nearest_put_down_to_the_array": 1.02, "with_the_array's_own_slowing": 0.97, "weight_kept_percent": 92, "on_the_dopant_percent": 1.3, "mostly_in_its_shell": "s", "on_the_replaced_atom_when_undoped_percent": 4.3}, "scattering_potential_for_electrons_eV_ang3": 56.0}, "TASK, a meta-GGA made for band gaps": {"k_mesh": "6×6×6, shifted off Γ", "spin": "It was run without spin.", "outcome": "It gives no free carriers.", "undoped_gap_eV": 2.669, "gap_change_eV": 0.27, "conduction_edge": {"shift_eV": 0.264, "weight_kept_percent": 93, "on_the_dopant_percent": 1.3}, "valence_edge": {"shift_eV": -0.007, "weight_kept_percent": 98, "on_the_dopant_percent": 0.5}, "gap_between_the_cell's_filled_and_empty_bands_at_the_k_points_run_eV": 2.939, "conduction_band_at_the_level_that_one_electron_for_each_dopant_would_reach": {"slope_over_the_undoped_band's": 1.02, "at_each_pair_of_k_points": [1.02, 1.02], "with_only_the_seven_nearest_put_down_to_the_array": 1.01, "with_the_array's_own_slowing": 0.95, "weight_kept_percent": 92, "on_the_dopant_percent": 1.5, "mostly_in_its_shell": "d", "on_the_replaced_atom_when_undoped_percent": 4.8}, "scattering_potential_for_electrons_eV_ang3": 54.0, "dopant's_own_levels": [{"shell": "d", "lies": "in the conduction band", "mean_eV": 6.1, "range_eV": [5.75, 6.48], "filled_percent": 0, "on_the_dopant_percent": 72}], "energies_looked_at_eV": [-1.1, 6.4]}, "LAK, a meta-GGA made for gaps and bonding": {"k_mesh": "6×6×6, shifted off Γ", "spin": "It was run without spin.", "outcome": "It gives no free carriers.", "undoped_gap_eV": 1.981, "gap_change_eV": 0.246, "conduction_edge": {"shift_eV": 0.241, "weight_kept_percent": 93, "on_the_dopant_percent": 1.7}, "valence_edge": {"shift_eV": -0.005, "weight_kept_percent": 98, "on_the_dopant_percent": 0.6}, "gap_between_the_cell's_filled_and_empty_bands_at_the_k_points_run_eV": 2.226, "conduction_band_at_the_level_that_one_electron_for_each_dopant_would_reach": {"slope_over_the_undoped_band's": 1.02, "at_each_pair_of_k_points": [1.02, 1.02], "with_only_the_seven_nearest_put_down_to_the_array": 1.02, "with_the_array's_own_slowing": 0.96, "weight_kept_percent": 92, "on_the_dopant_percent": 1.4, "mostly_in_its_shell": "s", "on_the_replaced_atom_when_undoped_percent": 4.5}, "scattering_potential_for_electrons_eV_ang3": 55.0, "dopant's_own_levels": [{"shell": "d", "lies": "in the conduction band", "mean_eV": 5.63, "range_eV": [5.06, 6.05], "filled_percent": 0, "on_the_dopant_percent": 68}], "energies_looked_at_eV": [-1.2, 5.7]}, "agreement": "The methods agree on the number of free carriers. At the undoped lattice the gap widens in HSE06, r²SCAN, TASK and LAK."}, "repeat_in_a_second_code": {"method": "This case was drawn to be run in PBEsol in both VASP and Quantum ESPRESSO 7.5 (PseudoDojo's norm-conserving potentials, at 90 Ry), on the same structure and k-points. That tests the programs and potentials, and not the functional or our unfolding, since both take VASP's weights. Nor are these strains predictions, as the atoms aren't at rest in PBEsol.", "gap_change_eV": {"VASP": 0.256, "Quantum ESPRESSO": 0.256, "difference_percent": 0}, "conduction_band's_slope_over_the_undoped_one's": {"VASP": 1.028, "Quantum ESPRESSO": 1.027, "difference_percent": 0}, "scattering_potential_for_electrons_eV_ang3": {"VASP": 54, "Quantum ESPRESSO": 53, "difference_percent": -2}, "linear_strain_over_the_dopants'_density_ang3": {"VASP": 1.83, "Quantum ESPRESSO": 1.76, "difference_percent": -4}}, "run_times": ["PBEsol bands of the doped cell in Quantum ESPRESSO (28 atoms): 168 s on 32 vCPUs (Intel Xeon).", "PBEsol bands of the undoped cell in Quantum ESPRESSO (28 atoms): 108 s on 32 vCPUs (Intel Xeon)."]}